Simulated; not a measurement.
{"formula": "Cs6Au3H2Br", "space_group": "C2/m", "property": "electric field gradients and quadrupole couplings", "method": {"name": "r²SCAN+rVV10", "program": "dft", "known_error": "These runs use's own PAW data, which differ from the ground state's."}, "notes": ["The gradients are for atoms at rest. Vzz is the tensor's principal value of largest size. A coupling is the size of eQVzz/h, for the isotope's tabulated quadrupole moment Q (Stone, IAEA, INDC(NDS)-0833, 2021). A site's number counts its element's sites in the structure's order.", "Spin–orbit coupling is left out, which can move the gradients at and beside Au. In our tests it moved some heavy elements' by next to nothing, and Bi's in Bi₂Se₃ by over half.", "Our tests had no ²H.", "The remaining notes are on the crystal's structure and ground state.", "In our tests on compounds of Rh, Ir, Pd, Pt or Au with oxygen or a halogen, the gap in r²SCAN+rVV10 was typically 30 to 50% narrower than HSE06's, which may itself be too wide."], "caution": "Some of these results are doubtful; see the notes after them.", "structure": {"cell": {"a": 21.356, "b": 4.874, "c": 9.83, "beta": 105.01}, "sites": [["Cs", "4i", 0.1709, 0, 0.6025], ["Cs", "4i", 0.1737, 0, 0.0634], ["Cs", "4i", 0.4843, 0, 0.2382], ["Au", "2a", 0, 0, 0], ["Au", "4i", 0.3419, 0, 0.6771], ["H", "4i", 0.3274, 0, 0.1629], ["Br", "2c", 0, 0, 0.5]], "relaxed_in": "r²SCAN+rVV10", "starting_structure": "a calculated one from the Alexandria database"}, "values": {"sites": {"Cs1": {"Vzz_1e21_V_per_m2": -2.22, "asymmetry": 0.34, "isotope": "133Cs", "quadrupole_coupling_size_MHz": 0.185, "highest_NQR_line_MHz": 0.039}, "Cs2": {"Vzz_1e21_V_per_m2": -1.91, "asymmetry": 0.8, "isotope": "133Cs", "quadrupole_coupling_size_MHz": 0.158, "highest_NQR_line_MHz": 0.032}, "Cs3": {"Vzz_1e21_V_per_m2": -1.24, "asymmetry": 0.88, "isotope": "133Cs", "quadrupole_coupling_size_MHz": 0.103, "highest_NQR_line_MHz": 0.02}, "Au1": {"Vzz_1e21_V_per_m2": 2.88, "asymmetry": 0.93, "Vzz_axis": "at 54° to its shortest bond (to Cs)", "isotope": "197Au", "quadrupole_coupling_size_MHz": 38.2, "highest_NQR_line_MHz": 21.6}, "Au2": {"Vzz_1e21_V_per_m2": 1.62, "asymmetry": 0.51, "Vzz_axis": "at 62° to its shortest bond (to Cs)", "isotope": "197Au", "quadrupole_coupling_size_MHz": 21.5, "highest_NQR_line_MHz": 11.2}, "H": {"Vzz_1e21_V_per_m2": 0.017, "asymmetry": 0.89, "isotope": "2H", "quadrupole_coupling_size_MHz": 0.0012, "highest_NQR_line_MHz": 0.0011}, "Br": {"Vzz_1e21_V_per_m2": 1.21, "asymmetry": 0.37, "isotope": "79Br", "quadrupole_coupling_size_MHz": 9.07, "highest_NQR_line_MHz": 4.64}}}, "ground_state": {"method": "r²SCAN+rVV10", "program": "dft", "energy_above_hull_meV_per_atom": 82, "magnetic_order": "none"}, "notes_on_the_results": {"notes": ["By Löwdin's projections in the DFT code, Au1's d orbitals hold 9.81 electrons, and dxy + dx²−y² − (dxz + dyz)/2 − dz² is +0.01, with z along the axis of Vzz; Au2's d orbitals hold 9.83 electrons, and dxy + dx²−y² − (dxz + dyz)/2 − dz² is +0.01, with z along the axis of Vzz. These counts move charge from anions to cations, so they compare only between sites with like neighbours, and to about 0.03 electron. A positive imbalance makes Vzz more positive, but uneven p orbitals, which aren't counted, often outweigh it.", "The gradient at Au1 and Au2 is less sure than the known error says. Those of linear gold(I) were 11 to 38% too small, and those of square-planar gold(III) up to 1.9 mm/s off, most of all where the measured one is near zero.", "Where the asymmetry is near 1, Vzz's sign and axis say little."]}, "run_times": {"this_property": ["r²SCAN+rVV10 single point with electric field gradients (12 atoms, 96 k-points): 23 s on 4 vCPUs (Intel Xeon).", "r²SCAN+rVV10 single point (12 atoms, 96 k-points): 17 s on 16 vCPUs (Intel Xeon).", "Together these used 6.1 vCPU-minutes."]}}